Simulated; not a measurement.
{"formula": "LaMn4Am3O12", "space_group": "Pm", "property": "Bader charges", "method": {"name": "r²SCAN+U (U = 1.7 eV on Mn), with Bader's analysis of the density", "program": "our DFT code", "known_error": "In our tests on over 100 crystals, our DFT code's and VASP's mean charges of an element differed by 0.01 e in the median, and by about 0.3 e at most, in perchlorates, where our DFT code's match a calculation with all the electrons."}, "notes": ["A Bader charge is not an oxidation state: in a salt it's usually smaller, and in an alloy it also counts how the atoms share the space.", "Our own script averages the atoms' charges, and gives any maximum of the density on a bond between two like atoms of a non-metal or metalloid to those atoms.", "Electrons between the atoms, as in an electride, count as an atom's unless the density has a maximum there.", "The values leave out spin–orbit coupling.", "The remaining notes are on the crystal's structure and ground state.", "Nearly all the compounds of Am from which the hull is built are copies of like elements' compounds, so a missing competing phase is likelier than usual.", "A partly filled 5f shell has several states in r²SCAN, and a calculation can end in one that is up to 0.1 eV per atom above the lowest, with another gap and another ranking of the magnetic orders. In our tests against measurement, r²SCAN bound trivalent americium too weakly, by about 0.8 eV for each Am atom, and tetravalent by 0.4. So it can make americium divalent where it really isn't.", "The ground state's moments on americium are the spins alone, without the orbital moments that spin–orbit coupling brings. In trivalent americium, the usual kind, the orbital moment cancels the spin, so americium may really have no moment.", "r²SCAN puts the filled 5f levels of americium too high and the empty ones too low, which can close a gap, and then makes its magnetic order unreliable.", "r²SCAN+U can choose the wrong magnetic order, or give one to a crystal that really has none."], "caution": "The crystal's structure or ground state is in some doubt; see the notes after the results.", "values": {"mean_charges_e": {"La": 2.15, "Mn": 1.79, "Am": 2.1, "O": -1.3}, "mean_basin_volumes_Å3": {"La": 17.2, "Mn": 7.7, "Am": 16.8, "O": 11.9}}, "structure": {"cell": {"a": 5.441, "b": 7.599, "c": 5.837, "beta": 90.32}, "sites": [["La", "1a", 0.002, 0, -0.001], ["Mn", "2c", 0.0127, 0.2511, 0.5591], ["Mn", "2c", 0.5129, 0.2526, 0.0615], ["Am", "1a", 0.5201, 0, 0.4962], ["Am", "1b", 0.0209, 0.5, 0.1249], ["Am", "1b", 0.5059, 0.5, 0.6238], ["O", "1a", 0.1002, 0, 0.58], ["O", "1a", 0.4388, 0, 0.0824], ["O", "1b", 0.6026, 0.5, 0.0326], ["O", "1b", 0.927, 0.5, 0.5362], ["O", "2c", 0.2211, 0.2944, 0.8841], ["O", "2c", 0.3053, 0.2907, 0.3836], ["O", "2c", 0.7196, 0.2096, 0.7339], ["O", "2c", 0.8033, 0.2147, 0.2416]], "relaxed_in": "r²SCAN+U (U = 1.7 eV on Mn)", "starting_structure": "a guess, made by putting other elements into another crystal's structure, with its cell estimated from like compounds, by learned potentials and a fit to DFT's volumes"}, "ground_state": {"method": "r²SCAN+U", "program": "our DFT code", "energy_above_hull_meV_per_atom": 15, "magnetic_order": "ferrimagnetic", "kind_of_order_is_decided_in_this_method": false}, "notes_on_the_results": {"notes": ["The remaining notes are on the crystal's structure and ground state.", "The crystal comes out as a metal with its U, which suits insulators: a U favours moments, and an order of charges or orbitals that would open a gap can be missed.", "Spin–orbit coupling takes the ground state's density of states at the Fermi level from 0.05 to 0.25 per eV per atom."]}, "run_times": {"this_property": ["Our DFT code, r²SCAN+U single point with Bader charges (20 atoms, 392 k-points, spin-polarised): 13 min on 16 vCPUs (Intel Xeon)."]}}